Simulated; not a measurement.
{"formula": "KAsO3", "space_group": "P2_12_12_1", "property": "surface energy and band edges", "of": {"face": "(0 0 1)", "termination": "O, with K at 0.35 Å beneath it as cut"}, "method": {"name": "r²SCAN on a slab, with HSE06 for the band edges that are marked so", "program": "dft", "known_error": "In our tests on ten faces, ionisation energies were on average 0.4 eV off in HSE06 and 0.8 in r²SCAN, and up to 1.1 and 1.7 too low (MgO), and seven faces' affinities 0.3 and 0.4 eV off on average, and up to 0.9 and 1.2; the surface energy is untested."}, "notes": ["The band edges are the crystal's own, and leave out the face's states in the gap.", "The cut breaks 7.3 K–O (2.73 Å) bonds per nm², for the two new faces together.", "The slab is bare and stoichiometric. A learned potential (PET-OMat) chose its cut and starting positions, from which r²SCAN relaxed it, with its middle held. A reconstruction may have been missed.", "The remaining notes are on the crystal's structure and ground state.", "A real form can lie above another if it is made at high pressure or temperature. DFT can also misrank two forms, as r²SCAN puts rutile above anatase, and hcp Co above bcc.", "The gap in r²SCAN is typically 20 to 30% too narrow, by our tests."], "structure": {"cell": {"a": 4.601, "b": 5.917, "c": 12.908}, "sites": [["K", "4a", 0.2109, 0.1836, 0.141], ["As", "4a", 0.1623, 0.809, 0.922], ["O", "4a", 0.2117, 0.2794, 0.5459], ["O", "4a", 0.2218, 0.0802, 0.9081], ["O", "4a", 0.2314, 0.6216, 0.832]], "relaxed_in": "r²SCAN", "starting_structure": "a calculated one from the Materials Project", "slab": {"atoms": 40, "thickness_A": 25.8, "surface_cell": {"a": 4.6, "b": 5.92, "gamma": 90.0}}}, "values": {"surface_energy_J_per_m2": 0.15, "ionisation_energy_eV": 7.02, "electron_affinity_eV": 2.84, "ionisation_energy_hse06_eV": 7.89, "electron_affinity_hse06_eV": 2.49, "gap_at_face_eV": 3.96, "filled_surface_states_above_valence_top_eV": 0.22, "tensile_surface_stress_averaged_over_directions_N_per_m": 0.1, "outer_atoms_move_out_from_slab_middle_A": {"O": -0.15}}, "ground_state": {"method": "r²SCAN", "program": "dft", "energy_above_hull_meV_per_atom": 10, "magnetic_order": "none"}, "notes_on_the_results": {"notes": ["The remaining notes are on the crystal's structure and ground state.", "The crystal lies 10 meV per atom above another structure of this formula, a measured one (COD 4511758) in space group Pbcn."]}, "run_times": {"this_property": ["The learned potential PET-OMat, first guess at the structure, which DFT may not use (20 atoms): 10 s on 4 vCPUs (AMD EPYC).", "The learned potential PET-OMat, screening and relaxations of candidate slabs, 3 runs (at most 128 atoms): from 2.8 min (1 face) to 14 min (13 faces) on 16 vCPUs (AMD EPYC), summing to 20 min.", "r²SCAN relaxation in a fixed cell (20 atoms, 12 k-points, cell with vacuum, 8 steps): 2.9 min on 4 vCPUs (AMD EPYC 7R43).", "r²SCAN relaxation in a fixed cell, 5 runs (cell with vacuum): from 20 s (40 atoms, 12 k-points, 5 steps) to 2.1 min (60 atoms, 8 k-points, 6 steps) on 16 vCPUs, summing to 4.8 min.", "r²SCAN single point, 7 runs: from 6 s (20 atoms, 40 k-points) to 34 s (60 atoms, 10 k-points, cell with vacuum) on 16 vCPUs (AMD EPYC), summing to 2.2 min.", "r²SCAN single point, 5 runs: from 8 s (20 atoms, 9 k-points, cell with vacuum) to 61 s (40 atoms, 3 k-points, cell with vacuum) on 4 vCPUs, summing to 1.9 min.", "r²SCAN single point with band energies, 3 runs (cell with vacuum): from 43 s (60 atoms, 10 k-points, bands at 18 k-points) to 77 s (40 atoms, 20 k-points, bands at 28 k-points) on 16 vCPUs, summing to 2.8 min.", "r²SCAN single point with band energies, 2 runs (20 atoms, bands at 1 k-point): 10 s (18 k-points) and 12 s (30 k-points) on 4 vCPUs (AMD EPYC).", "HSE06 single point with band energies (20 atoms, 18 k-points, bands at 1 k-point): 14 s on 16 vCPUs (AMD EPYC).", "HSE06 single point, 3 runs (cell with vacuum): from 32 s (20 atoms, 9 k-points) to 45 s (40 atoms, 3 k-points) on 16 vCPUs, summing to 1.9 min.", "Together these used 8.8 vCPU-hours.", "These runs were for 3 cuts of its faces together."]}}